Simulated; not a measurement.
{"formula": "B4C", "space_group": "P1", "property": "Bader charges", "method": {"name": "r²SCAN, with Bader's analysis of the density", "program": "our DFT code", "known_error": "In our tests on over 100 crystals, our DFT code's and VASP's mean charges of an element differed by 0.01 e in the median, and by about 0.3 e at most, in perchlorates, where our DFT code's match a calculation with all the electrons."}, "notes": ["Sites are numbered by element in the order of the structure's list, and are given only where an element's atoms differ by 0.05 e or more.", "A Bader charge is not an oxidation state: in a salt it's usually smaller, and in an alloy it also counts how the atoms share the space.", "Our own script averages the atoms' charges, and gives any maximum of the density on a bond between two like atoms of a non-metal or metalloid to those atoms.", "Electrons between the atoms, as in an electride, count as an atom's unless the density has a maximum there.", "The remaining notes are on the crystal's structure and ground state.", "r²SCAN can give a metal moments that are too large, or that the real one lacks, and can choose the wrong order."], "values": {"mean_charges_e": {"B": 0.48, "C": -1.92}, "charges_of_unlike_sites_e": {"B1": 0.1, "B2": 0.92, "B3": 0.53, "B4": 0.56, "B5": 0.28, "B6": 0.27, "B7": 0.94, "B8": 0.06, "B9": 0.07, "B10": 0.9, "B11": 0.56, "B12": 0.27, "B13": 0.12, "B14": 0.9, "B15": 0.54, "B16": 0.12, "B17": 0.89, "B18": 0.6, "B19": 0.1, "B20": 0.28, "B21": 0.56, "B22": 0.27, "B23": 0.09, "B24": 0.52, "B25": 0.55, "B26": 0.59, "B27": 0.07, "B28": 0.9, "B29": 0.92, "B30": 0.62, "B31": 0.56, "B32": 0.62, "B33": 0.61, "B34": 0.57, "B35": 0.94, "B36": 0.59, "B37": 0.89, "B38": 0.06, "B39": 0.27, "B40": 0.55, "B41": 0.09, "B42": 0.28, "B43": 0.9, "B44": 0.06, "B45": 0.07, "B46": 0.58, "B47": 0.9, "B48": 0.55, "B49": 0.57, "B50": 0.08, "B51": 0.53, "B52": 0.08, "B53": 0.27, "B54": 0.59, "B55": 0.61, "B56": 0.91, "C1": -1.89, "C2": -1.86, "C3": -1.88, "C4": -2.03, "C5": -1.88, "C6": -1.84, "C7": -2.12, "C8": -2.03, "C9": -1.84, "C10": -1.82, "C11": -1.84, "C12": -2.11, "C13": -1.88, "C14": -1.83}, "mean_basin_volumes_Å3": {"B": 6.0, "C": 13.4}}, "structure": {"cell": {"a": 5.1, "b": 5.1, "c": 22.317, "alpha": 92.89, "beta": 94.82, "gamma": 114.35}, "sites": [["B", "1a", 0, 0, 0], ["B", "1a", 0.0005, 0.0874, 0.2379], ["B", "1a", 0.0348, 0.7551, 0.4599], ["B", "1a", 0.0541, 0.7188, 0.9605], ["B", "1a", 0.0544, 0.8056, 0.199], ["B", "1a", 0.0598, 0.1357, 0.8661], ["B", "1a", 0.0964, 0.7565, 0.0408], ["B", "1a", 0.1036, 0.955, 0.395], ["B", "1a", 0.1089, 0.2864, 0.3962], ["B", "1a", 0.1613, 0.4477, 0.7581], ["B", "1a", 0.1807, 0.4823, 0.3317], ["B", "1a", 0.1851, 0.4127, 0.5968], ["B", "1a", 0.1959, 0.0699, 0.9327], ["B", "1a", 0.2039, 0.4829, 0.8387], ["B", "1a", 0.2373, 0.1294, 0.5574], ["B", "1a", 0.245, 0.5517, 0.4635], ["B", "1a", 0.2611, 0.1342, 0.0639], ["B", "1a", 0.2824, 0.167, 0.6377], ["B", "1a", 0.3317, 0.3316, 0.0002], ["B", "1a", 0.338, 0.6643, 0.001], ["B", "1a", 0.3449, 0.8595, 0.3548], ["B", "1a", 0.3786, 0.4806, 0.5298], ["B", "1a", 0.386, 0.8115, 0.1971], ["B", "1a", 0.3867, 0.9006, 0.4353], ["B", "1a", 0.4032, 0.8627, 0.936], ["B", "1a", 0.442, 0.5303, 0.1576], ["B", "1a", 0.4415, 0.6189, 0.3961], ["B", "1a", 0.447, 0.5465, 0.6611], ["B", "1a", 0.4817, 0.5686, 0.2379], ["B", "1a", 0.5216, 0.0619, 0.5974], ["B", "1a", 0.5728, 0.2383, 0.9605], ["B", "1a", 0.5738, 0.2105, 0.7984], ["B", "1a", 0.5844, 0.8762, 0.1293], ["B", "1a", 0.5871, 0.2732, 0.5329], ["B", "1a", 0.6158, 0.2757, 0.0408], ["B", "1a", 0.6388, 0.9312, 0.7583], ["B", "1a", 0.6472, 0.9451, 0.2611], ["B", "1a", 0.6569, 0.338, 0.6639], ["B", "1a", 0.668, 0.9943, 0.0008], ["B", "1a", 0.6814, 0.9661, 0.8386], ["B", "1a", 0.7169, 0.1423, 0.1971], ["B", "1a", 0.7247, 0.4759, 0.199], ["B", "1a", 0.7534, 0.6514, 0.5573], ["B", "1a", 0.7712, 0.6224, 0.3948], ["B", "1a", 0.7837, 0.2793, 0.7319], ["B", "1a", 0.7958, 0.6702, 0.1348], ["B", "1a", 0.799, 0.6897, 0.6379], ["B", "1a", 0.8268, 0.3413, 0.3548], ["B", "1a", 0.8489, 0.3413, 0.8629], ["B", "1a", 0.8526, 0.4065, 0.5975], ["B", "1a", 0.866, 0.3806, 0.4353], ["B", "1a", 0.9185, 0.5416, 0.7983], ["B", "1a", 0.9258, 0.8751, 0.7991], ["B", "1a", 0.9585, 0.0468, 0.1576], ["B", "1a", 0.9705, 0.6877, 0.3269], ["B", "1a", 0.9949, 0.0723, 0.7348], ["C", "1a", 0.0495, 0.9587, 0.6735], ["C", "1a", 0.2003, 0.2547, 0.1238], ["C", "1a", 0.2448, 0.3596, 0.2732], ["C", "1a", 0.2453, 0.2063, 0.7988], ["C", "1a", 0.3949, 0.6623, 0.7224], ["C", "1a", 0.4503, 0.753, 0.8739], ["C", "1a", 0.4617, 0.9337, 0.0642], ["C", "1a", 0.5172, 0.733, 0.597], ["C", "1a", 0.5876, 0.065, 0.3213], ["C", "1a", 0.6292, 0.172, 0.4696], ["C", "1a", 0.8102, 0.4474, 0.926], ["C", "1a", 0.8474, 0.746, 0.2621], ["C", "1a", 0.8637, 0.5442, 0.0766], ["C", "1a", 0.9903, 0.8614, 0.5222]], "relaxed_in": "r²SCAN", "starting_structure": "a calculated one from the Alexandria database"}, "ground_state": {"method": "r²SCAN", "program": "our DFT code", "energy_above_hull_meV_per_atom": 103, "magnetic_order": "ferromagnetic"}, "notes_on_the_results": {"notes": ["The remaining notes are on the crystal's structure and ground state.", "The crystal lies 103 meV per atom above another structure of this formula, one from the Materials Project in space group Cm."]}, "run_times": {"this_property": ["Our DFT code, r²SCAN single point with Bader charges (70 atoms, 200 k-points, spin-polarised): 8.6 min on 16 vCPUs (AMD EPYC)."]}}